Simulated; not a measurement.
{"formula": "La2Zn4SnGe3", "space_group": "P-4m2", "property": "Mössbauer parameters", "of": {"nucleus": "119Sn"}, "method": {"name": "r²SCAN", "program": "dft", "known_error": "In our tests its isomer shifts missed 27 measured ones by 0.12 mm/s on average, and its splittings were typically a quarter off, and too large for tin(II)."}, "notes": ["The parameters are for atoms at rest. Velocities are for the γ ray of 23.87 keV. The splitting has the sign of eQVzz, for the excited level's tabulated quadrupole moment Q of −132 mb (Stone, IAEA, INDC(NDS)-0833, 2021).", "The isomer shift is against CaSnO₃ or SnO₂, from the density at the nucleus by a straight line that is fitted to the measured shifts of 27 sites. How well it ranks similar crystals hasn't been tested.", "Spin–orbit coupling is left out, which can move the gradients at and beside Sn. In our tests it moved some heavy elements' by next to nothing, and Bi's in Bi₂Se₃ by over half.", "The remaining notes are on the crystal's structure and ground state.", "r²SCAN puts grey tin, the reference for Sn, about 0.1 eV per atom too far below white tin, the metal (against the real difference in Mehl et al., arXiv:2010.07168). So a metal's formation energy can be about 0.1 eV too high for each Sn atom, as our fit to measured intermetallics also finds, with a wide scatter. That changes its energy above the hull only where elemental Sn is a competing phase."], "values": {"sites": {"Sn": {"isomer_shift_mm_per_s": 2.06, "quadrupole_splitting_mm_per_s": 1.38, "Vzz_1e21_V_per_m2": -16.6, "asymmetry": 0, "Vzz_axis": "along c"}}}, "structure": {"cell": {"a": 4.536, "c": 10.103}, "sites": [["La", "2g", 0, 0.5, 0.2449], ["Zn", "1a", 0, 0, 0], ["Zn", "1b", 0.5, 0.5, 0], ["Zn", "2g", 0, 0.5, 0.6352], ["Sn", "1c", 0.5, 0.5, 0.5], ["Ge", "1d", 0, 0, 0.5], ["Ge", "2g", 0, 0.5, 0.875]], "relaxed_in": "r²SCAN", "starting_structure": "a calculated one from the Alexandria database"}, "ground_state": {"method": "r²SCAN", "program": "dft", "energy_above_hull_meV_per_atom": 65, "magnetic_order": "none"}, "notes_on_the_results": {"notes": ["By Löwdin's projections, Sn's valence shell holds 1.54 s and 3.20 p electrons, of which the p orbital along the axis of Vzz holds 1.23 electrons, and the two across it 0.99 each on average. These counts move charge from anions to cations, so they compare only between sites with like neighbours, and to about 0.03 electron. In our tests such counts followed large changes of a gradient, but not always those of about 10%. In a few test crystals an s electron was worth about +3.6 mm/s of shift, and a p electron −0.4."]}, "run_times": {"this_property": ["r²SCAN single point with electric field gradients, 2 runs (10 atoms): 20 s (968 k-points) and 28 s (1,960 k-points) on 16 vCPUs (AMD EPYC).", "r²SCAN single point (10 atoms, 432 k-points): 84 s on 4 vCPUs (Intel Xeon).", "Together these used 18 vCPU-minutes."]}}